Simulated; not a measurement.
{"formula": "Y3TaO7", "space_group": "C222_1", "property": "orbital make-up of the electronic states", "method": {"name": "r²SCAN, with Löwdin's projections of the states", "program": "our DFT code", "known_error": "In our tests on 61 crystals, our DFT code and VASP agreed within 0.05 eV on a centre and 1 point on a share nine times in ten, but another choice of orbitals often changes a share by 10 to 60% of itself, and typically moves a centre by 0.1 eV, or by 0.3 for an early metal's d and 0.7 for a metal's p."}, "notes": ["Our DFT code projects the states on free atoms' orbitals, made orthogonal by Löwdin's method, and our own script averages over energy, so counts and shares are approximate.", "A shell's centre is the mean energy of the middle 80% of its filled states, over all its element's atoms, and its marks are the means around their 10% and 90% points. Its count includes its share of the bonds, so a formally empty shell has one too.", "What a shell has below the lowest energy that is counted, as in the 2s bands of N, O and F, is left out, so its count can be short.", "Energies are from the valence-band top, and states are counted down to −12 eV. A shell may have gaps between its marks, so its centre is a mean and needn't be a level. Weight in a distant band can pull a mark far out, and the centre too.", "The shares of the highest filled and the lowest empty state are means over any states that are degenerate with them. Those within 0.3 eV can differ, since a flatter band nearby can outweigh that state.", "The rest of the states lies in shells that aren't named, such as most elements' outer s, or in no orbital, as between the atoms. Most metals' empty p shells aren't projected on, so their neighbours' counts and shares take in part of that weight.", "The d shell of Y is wide enough to take in part of the neighbours' states, so its weight in the filled states can be too high.", "These states are calculated without spin–orbit coupling, which would split Ta 5d.", "The remaining notes are on the crystal's structure and ground state.", "In a wide-gap oxide of Ti, V, Nb, Ta, Mo or W, the gap in r²SCAN is typically 0 to 15% below the measured edge of absorption, by our tests."], "structure": {"cell": {"a": 7.506, "b": 10.491, "c": 7.431}, "sites": [["Y", "4a", -0.0327, 0, 0], ["Y", "8c", 0.2328, 0.2675, 0.2579], ["Ta", "4a", 0.4982, 0, 0], ["O", "4b", 0, 0.1396, 0.25], ["O", "4b", 0, 0.4331, 0.25], ["O", "4b", 0, 0.8711, 0.25], ["O", "8c", 0.1803, 0.3717, 0.5423], ["O", "8c", 0.2046, 0.3772, 0.9755]], "relaxed_in": "r²SCAN", "starting_structure": "a measured one from the Crystallography Open Database"}, "values": {"filled_shells": {"Y 4d": {"electrons_per_atom": 1.1, "centre_eV": -2.45, "lower_mark_eV": -4.1, "upper_mark_eV": -1.0}, "Ta 5d": {"electrons_per_atom": 2.3, "centre_eV": -4.0, "lower_mark_eV": -5.2, "upper_mark_eV": -2.2}, "O 2p": {"electrons_per_atom": 4.9, "centre_eV": -2.09, "lower_mark_eV": -4.2, "upper_mark_eV": -0.6}}, "shares_within_0.3_eV_of_the_valence_band_top_percent": {"O 2p": 94, "Y 4d": 3, "the rest": 3}, "shares_within_0.3_eV_of_the_conduction_band_bottom_percent": {"Ta 5d": 76, "O 2p": 14, "Y 4d": 7, "the rest": 3}, "shares_of_the_highest_filled_state_percent": {"O 2p": 97, "Y 4d": 1, "the rest": 2}, "shares_of_the_lowest_empty_state_percent": {"Ta 5d": 80, "O 2p": 11, "Y 4d": 9, "the rest": 1}}, "ground_state": {"method": "r²SCAN", "program": "our DFT code", "energy_above_hull_meV_per_atom": 0, "magnetic_order": "none"}, "run_times": {"this_property": ["Our DFT code, r²SCAN single point with density of states (22 atoms, 4×4×4 k-mesh, 648-point k-mesh for the density of states): 59 s on 16 vCPUs (Intel Xeon)."]}}